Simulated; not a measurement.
{"formula": "Cs2NaAu3F12", "space_group": "R-3", "property": "Mössbauer parameters", "of": {"nucleus": "197Au"}, "method": {"name": "r²SCAN", "program": "dft", "known_error": "Those of linear gold(I) were 11 to 38% too small, and those of square-planar gold(III) up to 1.9 mm/s off, most of all where the measured one is near zero."}, "notes": ["Spin–orbit coupling is left out, which can move the gradients at and beside Au. In our tests it moved some heavy elements' by next to nothing, and Bi's in Bi₂Se₃ by over half.", "The remaining notes are on the crystal's structure and ground state.", "In our tests on compounds of Rh, Ir, Pd, Pt or Au with oxygen or a halogen, the gap in r²SCAN was typically 30 to 50% narrower than HSE06's, which may itself be too wide.", "With spin–orbit coupling a gap in r²SCAN is usually too narrow, so it needn't be nearer the real one than the gap without."], "values": {"sites": {"Au": {"isomer_shift_mm_per_s": null, "quadrupole_splitting_mm_per_s": -1.94, "Vzz_1e21_V_per_m2": -18.3, "asymmetry": 0.1, "Vzz_axis": "at 90° to its shortest bond (to F)"}}}, "structure": {"cell": {"a": 8.002, "c": 17.525}, "sites": [["Cs", "6c", 0, 0, 0.3705], ["Na", "3a", 0, 0, 0], ["Au", "9d", 0.5, 0, 0.5], ["F", "18f", -0.0041, 0.2234, 0.9201], ["F", "18f", 0.0527, 0.7887, 0.2343]], "relaxed_in": "r²SCAN", "starting_structure": "a guess, made by putting other elements into another crystal's structure, and relaxing or resizing it with learned potentials"}, "ground_state": {"method": "r²SCAN", "program": "dft", "energy_above_hull_meV_per_atom": 0, "magnetic_order": "none"}, "notes_on_the_results": {"notes": ["The parameters are for atoms at rest. Velocities are for the γ ray of 77.3 keV. The splitting has the sign of eQVzz, for the ground level's tabulated quadrupole moment Q of +547 mb (Stone, IAEA, INDC(NDS)-0833, 2021).", "At Au the isomer shift comes out as −0.44 mm/s.", "By Löwdin's projections in the DFT code, Au's d orbitals hold 8.83 electrons, and dxy + dx²−y² − (dxz + dyz)/2 − dz² is −0.90, with z along the axis of Vzz. These counts move charge from anions to cations, so they compare only between sites with like neighbours, and to about 0.03 electron. A positive imbalance makes Vzz more positive, but uneven p orbitals, which aren't counted, often outweigh it.", "The isomer shift is against a source in Pt, from the density at the nucleus by a straight line that is fitted to the measured shifts of 12 sites. It misses those by nearly a fifth of their range, so the shift isn't given as a value."]}, "run_times": {"this_property": ["r²SCAN single point with electric field gradients (18 atoms, 5×5×5 k-mesh): 20 s on 4 vCPUs (Intel Xeon).", "r²SCAN single point (18 atoms, 5×5×5 k-mesh): 49 s on 4 vCPUs (Intel Xeon).", "Together these used 4.6 vCPU-minutes."]}}